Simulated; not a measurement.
{"formula": "C20H20N6NiO10", "space_group": "P-1", "property": "orbital make-up of the electronic states", "method": {"name": "r²SCAN+rVV10, with Löwdin's projections of the states", "program": "our DFT code", "known_error": "In our tests on 61 crystals, our DFT code and VASP agreed within 0.05 eV on a centre and 1 point on a share nine times in ten, but another choice of orbitals often changes a share by 10 to 60% of itself, and typically moves a centre by 0.1 eV, or by 0.3 for an early metal's d and 0.7 for a metal's p."}, "notes": ["Our DFT code projects the states on free atoms' orbitals, made orthogonal by Löwdin's method, and our own script averages over energy, so counts and shares are approximate.", "A shell's centre is the mean energy of the middle 80% of its filled states, over all its element's atoms, and its marks are the means around their 10% and 90% points. Its count includes its share of the bonds, so a formally empty shell has one too.", "Energies are from the valence-band top, and states are counted down to −12 eV. A shell may have gaps between its marks, so its centre is a mean and needn't be a level. Weight in a distant band can pull a mark far out, and the centre too.", "The shares of the highest filled and the lowest empty state are means over any states that are degenerate with them. Those within 0.3 eV can differ, since a flatter band nearby can outweigh that state.", "The rest of the states lies in shells that aren't named, such as most elements' outer s, or in no orbital, as between the atoms. Most metals' empty p shells aren't projected on, so their neighbours' counts and shares take in part of that weight.", "The remaining notes are on the crystal's structure and ground state.", "Without a U, the gap in r²SCAN+rVV10 of a compound with moments on an open d shell can be several times too narrow.", "r²SCAN+rVV10 can choose the wrong magnetic order, or give one to a crystal that really has none."], "caution": "Some of these results are doubtful; see the notes after them.", "structure": {"cell": {"a": 5.568, "b": 7.726, "c": 12.464, "alpha": 77.7, "beta": 89.61, "gamma": 89.21}, "sites": [["Ni", "1a", 0, 0, 0], ["C", "2i", 0.0596, 0.6216, 0.1247], ["C", "2i", 0.1708, 0.995, 0.2283], ["C", "2i", 0.2162, 0.8934, 0.4299], ["C", "2i", 0.2846, 0.5074, 0.8896], ["C", "2i", 0.2982, 0.3339, 0.943], ["C", "2i", 0.3093, 0.8941, 0.3256], ["C", "2i", 0.3354, 0.8088, 0.5238], ["C", "2i", 0.3545, 0.2846, 0.5919], ["C", "2i", 0.4488, 0.2767, 0.4893], ["C", "2i", 0.4777, 0.1985, 0.6848], ["O", "2i", 0.0095, 0.9167, 0.7519], ["O", "2i", 0.1323, 0.4454, 0.4031], ["O", "2i", 0.2416, 0.9827, 0.1332], ["O", "2i", 0.2895, 0.9114, 0.918], ["O", "2i", 0.3848, 0.335, 0.3021], ["N", "2i", 0.0573, 0.5327, 0.8475], ["N", "2i", 0.0817, 0.2546, 0.9337], ["N", "2i", 0.3129, 0.3587, 0.3914], ["H", "2i", 0.0106, 0.3508, 0.196], ["H", "2i", 0.0472, 0.9619, 0.4341], ["H", "2i", 0.2424, 0.6389, 0.1476], ["H", "2i", 0.1878, 0.3557, 0.5977], ["H", "2i", 0.2067, 0.9072, 0.8481], ["H", "2i", 0.2664, 0.8104, 0.6051], ["H", "2i", 0.4122, 0.6127, 0.8784], ["H", "2i", 0.4471, 0.2618, 0.9868], ["H", "2i", 0.4379, 0.9774, 0.8992], ["H", "2i", 0.407, 0.2043, 0.7652]], "relaxed_in": "r²SCAN+rVV10", "starting_structure": "a measured one from the Crystallography Open Database"}, "values": {"filled_shells": {"Ni 3d": {"electrons_per_atom": 8.3, "centre_eV": -1.42, "lower_mark_eV": -4.4, "upper_mark_eV": -0.3}, "C 2p": {"electrons_per_atom": 2.6, "centre_eV": -5.53, "lower_mark_eV": -10.1, "upper_mark_eV": -1.6}, "O 2p": {"electrons_per_atom": 4.6, "centre_eV": -4.34, "lower_mark_eV": -8.8, "upper_mark_eV": -1.8}, "N 2p": {"electrons_per_atom": 3.0, "centre_eV": -6.32, "lower_mark_eV": -10.4, "upper_mark_eV": -2.1}, "H 1s": {"electrons_per_atom": 0.6, "centre_eV": -7.16, "lower_mark_eV": -10.6, "upper_mark_eV": -4.4}}, "shares_within_0.3_eV_of_the_valence_band_top_percent": {"Ni 3d": 47, "C 2p": 17, "N 2p": 16, "O 2p": 13, "H 1s": 1, "the rest": 7}, "shares_within_0.3_eV_of_the_conduction_band_bottom_percent": {"O 2p": 42, "C 2p": 33, "N 2p": 23, "the rest": 2}, "shares_of_the_highest_filled_state_percent": {"Ni 3d": 44, "N 2p": 22, "O 2p": 19, "C 2p": 4, "H 1s": 1, "the rest": 11}, "shares_of_the_lowest_empty_state_percent": {"O 2p": 41, "C 2p": 35, "N 2p": 22, "the rest": 3}, "other_spins_edge_below_the_valence_band_top_eV": 0.18, "other_spins_edge_above_the_conduction_band_bottom_eV": 0.0, "top_and_bottom_have_opposite_spins": false}, "ground_state": {"method": "r²SCAN+rVV10", "program": "our DFT code", "energy_above_hull_meV_per_atom": 292, "magnetic_order": "ferromagnetic", "kind_of_order_is_decided_in_this_method": false}, "notes_on_the_results": {"notes": ["What a shell has below the lowest energy that is counted, as in the 2s bands of N, O and F, is left out, so its count can be short. That limit may run through a band here, so the marks and centres of C 2p, N 2p and H 1s may depend on it.", "The remaining notes are on the crystal's structure and ground state.", "Its volume ends 6% smaller than in the measured structure from which it began. The calculation leaves out thermal and zero-point expansion.", "The magnetic order is undecided, since the lowest states are too close to rank with confidence."]}, "run_times": {"this_property": ["Our DFT code, r²SCAN+rVV10 single point with density of states (57 atoms, 60 k-points, 400-point k-mesh for the density of states, spin-polarised): 15 min on 16 vCPUs (AMD EPYC)."]}}